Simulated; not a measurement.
{"formula": "AgF", "space_group": "Fm-3m", "property": "the optical frequencies, with the atoms that move in each", "method": {"name": "lattice dynamics at Γ, starting from the crystal as relaxed in BEEF-vdW", "program": "VASP 6.6.1", "run_in": "BEEF-vdW", "as_run": ["VASP calculated the vibrations at Γ from displacements in BEEF-vdW, for the relaxed crystal."], "in_general": "The harmonic frequencies at the zone centre of the primitive cell are calculated in the ground state's own method and magnetic order, for a metal or an insulator. They leave out the longitudinal shift, anharmonicity and the rest of the zone, so they can't show that a crystal is stable. Against 15 or more crystals' measurements, r²SCAN's and HSE06's highest frequency was typically 2 or 3% off, more if soft. Our DFT code gives the force constants, or VASP the forces on displaced atoms, from which our own scripts take them. The scripts impose the crystal's symmetry and the acoustic sum rule, and find the modes."}, "notes": ["VASP calculated the vibrations at Γ from displacements in BEEF-vdW, for the relaxed crystal."], "values": {"lowest_optical_vibration_at_Γ_in_cm⁻¹": 150, "highest_vibration_at_Γ_without_the_longitudinal_shift_in_cm⁻¹": 150}, "structure": {"cell": {"a": 5.101}, "sites": [["Ag", "4a", 0, 0, 0], ["F", "4b", 0.5, 0.5, 0.5]], "relaxed_in": "BEEF-vdW", "starting_structure": "a measured one from the Crystallography Open Database"}, "notes_on_the_results": {"notes": ["Optical vibrations at Γ in cm⁻¹: 150 (×3). Its kinetic energy is 85% F and 15% Ag. In a polar crystal these are the transverse frequencies.", "Each element's frequency in cm⁻¹, if one of its atoms moved in every primitive cell, all in step, with the other atoms held, as a root mean square over sites and directions: Ag 58 and F 138. That leaves out the forces between an atom and its own copies, the nearest 3.6 Å away, so an atom that moved alone could be far faster. The root mean square of all the frequencies at Γ, with the three acoustic ones as zero, is 106 cm⁻¹."]}, "run_times": {"this_calculation": ["VASP, BEEF-vdW forces in one displaced cell for Γ phonons, 2 runs (2 atoms, 9×9×9 k-mesh): 25 to 55 s each on 16 vCPUs."]}}